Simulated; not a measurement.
{"series": "Mn adatoms on Ta(110), under strain", "what_changes": "the biaxial strain", "about": "These values are gathered from the members' own records, and the series may have further members that aren't given here. A pair of members is compared in the methods that have both. The methods disagree on it if two put it in opposite orders, each by more than any stated margin, and it's otherwise too close to tell if one is within that margin. Signs are counted likewise. A percentage is null where the mean size is within the margin. Agreement between methods doesn't show that they're right.", "quantities": [{"quantity": "barrier for hopping, in the easiest direction, in eV", "methods_and_checks": [{"for": ["3% of biaxial compression", "1.5% of biaxial compression", "1.5% of biaxial tension", "3% of biaxial tension"], "about": "Plane-wave PAW in the DFT code. Sites and paths were searched on a learned potential that was corrected to each member's first method, and were converged in every semilocal one, while any hybrid's values are single points. A barrier for hopping is the highest saddle on the lowest route that was found from the adatom's lowest site to a copy of it, less that site's energy. On flat faces, mostly of metals, r²SCAN+rVV10's barriers have a median error of 26% against 87 measurements, which misses our mark of 20%. No strained, capped, alloyed or partly covered metal was among them."}, {"for": ["no strain"], "about": "Plane-wave PAW in the DFT code. Sites and paths were searched on a learned potential that was corrected to each member's first method, and were converged in every semilocal one, while any hybrid's values are single points. A barrier for hopping is the highest saddle on the lowest route that was found from the adatom's lowest site to a copy of it, less that site's energy. On flat faces, mostly of metals, r²SCAN+rVV10's barriers have a median error of 26% against 87 measurements, which misses our mark of 20%."}], "members": [{"member": "3% of biaxial compression", "r²SCAN+rVV10": 0.225, "PBEsol": 0.337, "RPBE": 0.274}, {"member": "1.5% of biaxial compression", "r²SCAN+rVV10": 0.254, "PBEsol": 0.364, "RPBE": 0.301}, {"member": "no strain", "r²SCAN+rVV10": 0.291, "PBEsol": 0.399, "RPBE": 0.333}, {"member": "1.5% of biaxial tension", "r²SCAN+rVV10": 0.332, "PBEsol": 0.428, "RPBE": 0.36}, {"member": "3% of biaxial tension", "r²SCAN+rVV10": 0.364, "PBEsol": 0.453, "RPBE": 0.381}], "agreement": {"margin": 0.02, "all methods": {"on_each_member's_sign": {"agree": 5, "disagree": 0}, "on_each_pair's_order": {"agree": 10, "disagree": 0}}, "PBEsol against r²SCAN+rVV10": {"on_each_member's_sign": {"agree": 5, "disagree": 0}, "on_each_pair's_order": {"agree": 10, "disagree": 0}, "mean_difference": 0.103, "mean_absolute_difference_as_percent_of_the_mean_size": 35.1, "mean_absolute_difference_in_changes_between_members_as_percent_of_their_mean_size": 16.9}, "RPBE against r²SCAN+rVV10": {"on_each_member's_sign": {"agree": 5, "disagree": 0}, "on_each_pair's_order": {"agree": 10, "disagree": 0}, "mean_difference": 0.0366, "mean_absolute_difference_as_percent_of_the_mean_size": 12.5, "mean_absolute_difference_in_changes_between_members_as_percent_of_their_mean_size": 23.3}}}, {"quantity": "adsorption energy, in eV", "methods_and_checks": ["Plane-wave PAW in the DFT code. Sites and paths were searched on a learned potential that was corrected to each member's first method, and were converged in every semilocal one, while any hybrid's values are single points. An adsorption energy is from the clean slab and the free atom, and is negative where the atom binds. Against 26 measured adsorption energies of metal atoms, nearly all on metals, r²SCAN+rVV10's median error is 26% (0.53 eV; always guessing the measured median gives 15%), and it binds too strongly in 21. That misses our mark of 10%."], "members": [{"member": "3% of biaxial compression", "r²SCAN+rVV10": -3.481, "PBEsol": -3.805, "RPBE": -3.042}, {"member": "1.5% of biaxial compression", "r²SCAN+rVV10": -3.49, "PBEsol": -3.824, "RPBE": -3.041}, {"member": "no strain", "r²SCAN+rVV10": -3.48, "PBEsol": -3.849, "RPBE": -3.034}, {"member": "1.5% of biaxial tension", "r²SCAN+rVV10": -3.46, "PBEsol": -3.863, "RPBE": -3.022}, {"member": "3% of biaxial tension", "r²SCAN+rVV10": -3.454, "PBEsol": -3.836, "RPBE": -3.005}], "agreement": {"margin": 0.02, "all methods": {"on_each_member's_sign": {"agree": 5, "disagree": 0}, "on_each_pair's_order": {"agree": 0, "disagree": 3, "too_close_to_tell": 7}}, "PBEsol against r²SCAN+rVV10": {"on_each_member's_sign": {"agree": 5, "disagree": 0}, "on_each_pair's_order": {"agree": 0, "disagree": 3, "too_close_to_tell": 7}, "mean_difference": -0.362, "mean_absolute_difference_as_percent_of_the_mean_size": 10.4, "mean_absolute_difference_in_changes_between_members_as_percent_of_their_mean_size": null}, "RPBE against r²SCAN+rVV10": {"on_each_member's_sign": {"agree": 5, "disagree": 0}, "on_each_pair's_order": {"agree": 3, "disagree": 0, "too_close_to_tell": 7}, "mean_difference": 0.444, "mean_absolute_difference_as_percent_of_the_mean_size": 12.8, "mean_absolute_difference_in_changes_between_members_as_percent_of_their_mean_size": null}}}]}